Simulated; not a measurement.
{"formula": "BeO", "space_group": "F-43m", "property": "band gap", "method": {"name": "HSE06, without phonons or spin–orbit coupling, but for the values that name the coupling", "program": "dft", "known_error": "In our tests on four oxides of alkali or alkaline-earth metals to which it gave over 4 eV, HSE06 was 1.0 to 1.7 eV narrower than the measured band gap."}, "notes": ["In hindsight, the tests on four oxides probably overstate HSE06's error by about a fifth, since for Li₂O and CaO they set its indirect gap against a measured one that is probably direct. With its direct gaps for those two, HSE06 is about 0.8 to 1.35 eV too narrow."], "caution": "The crystal's structure or ground state is in some doubt; see the notes after the results.", "values": {"band_gap_eV": 8.68, "gap_type": "indirect", "valence_top_at": "Γ", "conduction_bottom_at": "X", "least_direct_gap_eV": 9.52, "least_direct_gap_at": "Γ", "band_gap_with_spin_orbit_eV": 8.66}, "measured": ["Measured on BeO (wurtzite, P63mc): band gap 10.6 eV.", "Measured on BeO (P63mc): band gap 10.6 eV.", "Measured on BeO (wurtzite, P63mc): band gap 10.59 eV.", "Measured on BeO (P63mc): band gap 10.4 eV."], "structure": {"cell": {"a": 3.796}, "sites": [["Be", "4a", 0, 0, 0], ["O", "4c", 0.25, 0.25, 0.25]], "relaxed_in": "r²SCAN", "starting_structure": "a calculated one from the Alexandria database"}, "ground_state": {"method": "r²SCAN", "program": "dft", "energy_above_hull_meV_per_atom": 7, "band_gap_eV": 7.79, "magnetic_order": "none"}, "notes_on_the_results": {"notes": ["The gap with spin–orbit coupling is HSE06's, less the 0.02 eV that the coupling takes from the gap in r²SCAN on this structure.", "The remaining notes are on the crystal's structure and ground state.", "The crystal lies 7 meV per atom above another structure of this formula, a measured one (COD 9008861) in space group P6_3mc."]}, "run_times": {"this_property": ["HSE06 single point with band energies (2 atoms, 7×7×7 k-mesh, bands at 2 k-points): 4 s on 16 vCPUs (AMD EPYC).", "r²SCAN+SOC single point with band energies (2 atoms, 9×9×9 k-mesh, with a search for the band edges over many further k-points): 4 s on 4 vCPUs (AMD EPYC).", "Together these used 80 vCPU-seconds.", "Of these, the runs added for a study of the band edges with spin–orbit coupling (methods run: r²SCAN+SOC) used 16 vCPU-seconds.", "A calculation may also rest on runs that weren't added for it."]}}